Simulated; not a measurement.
{"formula": "CaY2O4", "space_group": "Fd-3m", "property": "vacancy", "of": {"defect": "Ca vacancy", "charge": 0}, "method": {"name": "r²SCAN supercell, relaxed in a fixed cell", "program": "dft", "known_error": "In 25 pure metals the vacancy's energy was 0.3 eV from the measured one on average and up to 1.1 eV off, and five vacancies other than O's in compounds with a gap were 0.2 to 1.1 eV too low; no alloy or metallic compound was checked, and of magnetic compounds only two oxides, whose O vacancies were 0.3 and 0.9 eV too high."}, "notes": ["It is in a supercell of 84 atoms that repeats every 11.8 Å.", "In the compound the chemical potential of Ca is at most its element's, and wherever it is lower, the vacancy costs less by as much.", "Only the neutral defect was calculated, though in a crystal with a gap a charged one may cost less.", "The remaining notes are on the crystal's structure and ground state.", "The gap in r²SCAN is typically 20 to 30% too narrow, by our tests."], "caution": "Some of these results are doubtful; see the notes after them.", "structure": {"origin_choice": 2, "cell": {"a": 9.6}, "sites": [["Ca", "8a", 0.125, 0.125, 0.125], ["Y", "16d", 0.5, 0.5, 0.5], ["O", "32e", 0.263, 0.263, 0.263]], "relaxed_in": "r²SCAN", "starting_structure": "a calculated one from the Materials Project"}, "values": {"formation_energy_with_its_atom_put_in_its_element_eV": 10.55, "the_same_with_no_atom_moved_eV": 11.01, "element_as": "fcc Ca (space group Fm-3m)", "change_of_net_moment_muB": 2.0}, "ground_state": {"method": "r²SCAN", "program": "dft", "energy_above_hull_meV_per_atom": 57, "magnetic_order": "none"}, "notes_on_the_results": {"notes": ["Those differ slightly, which adds to the error of any difference between the runs, and can by itself fail a check.", "Relaxing moves the nearest atoms: 4 O by 0.17 Å outwards.", "The crystal's gap in r²SCAN is 4.80 eV, and the vacancy leaves 2.0 empty states in it, about 0.4 eV above the valence band. Its filled levels lie up to about 0.2 eV above the valence band.", "Many real oxides, nitrides and halides trap a hole on one or two anions beside a cation's vacancy, and a functional without exact exchange tends to spread it. So such a vacancy's empty levels may lie much deeper in the gap, and nothing here shows that it is a shallow acceptor.", "A learned potential (PET-OMat) gave DFT its first guess. It also pushed the atoms around this vacancy to look for other minima, and the lowest that it reached in that way led DFT to a higher form. A further starting structure for DFT had a new bond between two of the vacancy's anions. That gave no clearly lower form. Also relaxed: the same site from a pushed guess, 0.27 eV higher (its largest move is Ca's 2.08 Å and its shortest new contact is Ca–O at 2.47 Å); the same site from a starting structure with bonded anions, 0.31 eV higher (its largest move is O's 3.14 Å, its shortest new contact is O–O at 1.45 Å and its highest filled level lies about 0.5 eV above the valence band)."]}, "run_times": {"this_property": ["The learned potential PET-OMat, relaxations of a supercell with a vacancy (83 atoms, 1 defect position): 83 s on 16 vCPUs (AMD EPYC).", "r²SCAN relaxation in a fixed cell, 6 runs (5 k-points): from 30 s (84 atoms, 5 steps) to 1.7 min (83 atoms, spin-polarised, 10 steps) on 16 vCPUs (AMD EPYC), summing to 5.6 min.", "r²SCAN single point, 10 runs (83 atoms, spin-polarised): from 29 s (5 k-points) to 92 s (16 k-points) on 16 vCPUs, summing to 8.2 min.", "r²SCAN single point, 2 runs (14 atoms): 7 s (30 k-points) and 8 s (96 k-points) on 4 vCPUs (AMD EPYC).", "r²SCAN single point, 2 runs (83 atoms, 5 k-points, spin-polarised): 19 to 20 min each on 16 vCPUs (AMD EPYC).", "Together these used 14 vCPU-hours.", "Its runs, timed or not, include those on the perfect crystal, but not any shared ones behind its element's energy."]}}